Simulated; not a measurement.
{"formula": "FeSe2O5", "space_group": "C2/c", "property": "magnetic ground state among collinear orders", "method": {"name": "r²SCAN+U (U = 2.5 eV on Fe)", "program": "dft", "known_error": "On oxides and halides with a U in our tests, it told rightly whether a magnet has a net moment or is an antiferromagnet in 158 of 184, missed measured ordered moments by 0.3 μB on average, and gave an order to 10 of 11 that really have none. Its competing phases and elements may have used any of our builds. Put on one zero, their energies agreed within 0.13 meV per atom in nine of ten, but about one magnetic run in fifty ended in another state."}, "notes": ["The moments are spins alone, and a site's is that within a sphere whose radius is about 0.4 of its atom's shortest bond.", "In our tests on oxides, the gap in r²SCAN with a U missed measured ones by 0.5 eV on average, and was about as often too wide as too narrow."], "caution": "Some of these results are doubtful; see the notes after them.", "values": {"magnetic_order": "antiferromagnetic", "kind_of_order_is_decided_in_this_method": true, "net_moment_μB_per_formula_unit": 0.0, "site_moments_μB": {"Fe": [3.5, -3.5]}, "list_of_orders": [{"order": "the ground state's order (spins opposed in all of the Fe–Fe pairs at 3.37 Å and none at 5.23 Å)", "energy_meV_per_magnetic_atom": -2.8}, {"order": "spins opposed in half of the Fe–Fe pairs at 3.37 Å and half at 5.23 Å", "energy_meV_per_magnetic_atom": -2.6}, {"order": "spins opposed in none of the Fe–Fe pairs at 3.37 Å and all at 5.23 Å", "energy_meV_per_magnetic_atom": -2.5}, {"order": "spins opposed in half of the Fe–Fe pairs at 3.37 Å and none at 5.23 Å", "energy_meV_per_magnetic_atom": -1.5}, {"order": "parallel spins", "energy_meV_per_magnetic_atom": 0}]}, "structure": {"cell": {"a": 7.942, "b": 10.76, "c": 5.896, "beta": 118.52}, "sites": [["Fe", "4e", 0, 0.0759, 0.25], ["Se", "8f", 0.1489, 0.3561, 0.1236], ["O", "4e", 0, 0.4234, 0.25], ["O", "8f", 0.1484, 0.0686, 0.6702], ["O", "8f", 0.188, 0.2113, 0.235]], "relaxed_in": "r²SCAN+U (U = 2.5 eV on Fe)", "starting_structure": "a guess, made by putting other elements into another crystal's structure, and relaxing or resizing it with learned potentials"}, "ground_state": {"method": "r²SCAN+U", "program": "dft", "energy_above_hull_meV_per_atom": 40}, "notes_on_the_results": {"notes": ["By their coarse meshes of k-points, the list's energies can be several meV off.", "Spins are opposed in all of the Fe–Fe pairs at 3.37 Å. The spins form alternating (1 0 −1) layers, 2.8 Å apart.", "This is the lowest state found from 11 collinear starts. The list's distances and energies, per Fe, are from rougher runs with fewer k-points, on the structure relaxed from parallel spins. With the full k-points, and relaxed only where that promised a gain, this state lies 2.7 meV per Fe below parallel spins. Relaxing this order promised next to no gain, so its structure is the one to which the parallel start relaxed. The list leaves out further states, from −1.4 up.", "The electrons with a U may settle in several states, and this is the lowest that a search found in this cell."]}}